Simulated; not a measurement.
{"formula": "C9H6O7Sr", "space_group": "P-1", "property": "Seebeck coefficient against doping and temperature", "of": {"carriers": "electrons"}, "method": {"name": "Boltzmann equation at a constant relaxation time, on HSE06's bands with spin–orbit coupling, as our own script fitted them to its levels and r²SCAN's", "program": "The DFT code and BoltzTraP2 26.3.1", "known_error": "In our only tests with gaps over 1 eV in r²SCAN, on three oxides and TiCoSb, whose gaps reach 2.2 eV, it fell short of all 14 measured coefficients, typically by a third. Our checks add no k-points between the lines that a note describes, so a value can occasionally be off by several times what they show, above all where many bands cross near an edge, as in a supercell."}, "notes": ["Each mass is that of one parabolic band with as many electrons and the same conductivity or Seebeck coefficient.", "While one sign of carrier conducts, the coefficient depends on how the relaxation time changes with energy, and not on its length. The second set of values has scattering in proportion to the density of states, which in doped crystals missed measurements by more, nearly always falling short, and sometimes had the wrong sign.", "The highest power factor is sought among the dopings of 10¹⁷ to 10²¹ per cm³ that give the coefficient the carriers' own sign, and leave the Fermi level within 0.5 eV of the gap.", "Doping only moves the Fermi level in the static crystal's bands, which is crude at 10²¹ per cm³. Phonon drag and polarons are left out, and whether the crystal can be so doped or so heated isn't calculated.", "The remaining notes are on the crystal's structure and ground state.", "The gap in r²SCAN+rVV10 is typically 20 to 30% too narrow, by our tests."], "caution": "Some of these results are doubtful; see the notes after them.", "values": {"net_doping_per_cm3": [1e+18, 1e+19, 1e+20, 1e+21], "seebeck_coefficient_microvolt_per_K": {"300 K": [-685, -487, -288, -83], "600 K": [-714, -516, -316, -105], "900 K": [-729, -530, -331, -121]}, "seebeck_coefficient_with_scattering_by_density_of_states_microvolt_per_K": {"300 K": [-663, -465, -266, -63], "600 K": [-701, -502, -303, -92], "900 K": [-719, -520, -320, -110]}, "seebeck_coefficient_by_axis_microvolt_per_K": {"best conducting": {"300 K": [-694, -495, -296, -93], "600 K": [-720, -522, -322, -111], "900 K": [-733, -535, -335, -125]}, "second": {"300 K": [-665, -466, -266, -46], "600 K": [-691, -492, -292, -74], "900 K": [-707, -508, -308, -94]}, "third": {"300 K": [-712, -514, -319, -138], "600 K": [-758, -559, -360, -156], "900 K": [-773, -575, -376, -171]}}, "conductivity_over_relaxation_time_1e18_per_ohm_m_s": {"300 K": [0.0026, 0.026, 0.25, 1.9], "600 K": [0.0015, 0.015, 0.14, 1.1], "900 K": [0.00098, 0.0098, 0.096, 0.76]}, "conductivity_over_relaxation_time_by_axis_1e18_per_ohm_m_s": {"best conducting": {"300 K": [0.0053, 0.053, 0.52, 4.1], "600 K": [0.0032, 0.032, 0.31, 2.5], "900 K": [0.0022, 0.022, 0.21, 1.7]}, "second": {"300 K": [0.0024, 0.024, 0.23, 1.4], "600 K": [0.0011, 0.011, 0.11, 0.73], "900 K": [0.00067, 0.0066, 0.064, 0.46]}, "third": {"300 K": [0.00019, 0.0018, 0.018, 0.16], "600 K": [0.00014, 0.0014, 0.014, 0.13], "900 K": [0.00012, 0.0012, 0.012, 0.11]}}, "fermi_level_above_the_conduction_band_bottom_eV": {"300 K": [-0.16, -0.1, -0.04, 0.04], "600 K": [-0.37, -0.25, -0.13, 0.01], "900 K": [-0.58, -0.41, -0.23, -0.03]}, "conductivity_mass_in_electron_masses": {"300 K": [11, 11, 11, 15], "600 K": [19, 19, 19, 25], "900 K": [29, 29, 29, 37]}, "seebeck_mass_in_electron_masses": {"300 K": [4.4, 4.4, 4.3, 2.9], "600 K": [2.8, 2.8, 2.7, 1.9], "900 K": [2.1, 2.1, 2.0, 1.5]}, "highest_power_factor_over_relaxation_time_1e10_W_per_m_K2_s": {"300 K": 2.6, "600 K": 2.0, "900 K": 1.5}, "doping_at_that_power_factor_per_cm3": {"300 K": 3e+20, "600 K": 4e+20, "900 K": 4e+20}, "seebeck_coefficient_at_that_power_factor_microvolt_per_K": {"300 K": -194, "600 K": -200, "900 K": -204}, "gap_of_these_bands_eV": 4.3}, "structure": {"cell": {"a": 6.704, "b": 6.841, "c": 10.723, "alpha": 88.6, "beta": 83.07, "gamma": 73.5}, "sites": [["Sr", "2i", 0.2372, 0.2536, 0.0523], ["H", "2i", 0.2221, 0.1862, 0.6275], ["H", "2i", 0.2734, 0.6892, 0.6064], ["H", "2i", 0.3296, 0.8629, 0.8279], ["H", "2i", 0.4197, 0.2257, 0.3197], ["H", "2i", 0.4111, 0.6215, 0.8139], ["H", "2i", 0.469, 0.3239, 0.5826], ["C", "2i", 0.0137, 0.7858, 0.149], ["C", "2i", 0.0115, 0.7506, 0.5012], ["C", "2i", 0.0572, 0.2172, 0.6175], ["C", "2i", 0.0862, 0.7732, 0.2764], ["C", "2i", 0.1355, 0.245, 0.3836], ["C", "2i", 0.2237, 0.7121, 0.5134], ["C", "2i", 0.2993, 0.7349, 0.2891], ["C", "2i", 0.3667, 0.7039, 0.4077], ["C", "2i", 0.454, 0.742, 0.1773], ["O", "2i", 0.0762, 0.2692, 0.2787], ["O", "2i", 0.0984, 0.6377, 0.0739], ["O", "2i", 0.1327, 0.0639, 0.8776], ["O", "2i", 0.3319, 0.2147, 0.4029], ["O", "2i", 0.3744, 0.397, 0.8378], ["O", "2i", 0.408, 0.8898, 0.1035], ["O", "2i", 0.4572, 0.7479, 0.8084]], "relaxed_in": "r²SCAN+rVV10", "starting_structure": "a measured one from the Crystallography Open Database"}, "ground_state": {"method": "r²SCAN+rVV10", "program": "dft", "energy_above_hull_meV_per_atom": 132, "magnetic_order": "none"}, "notes_on_the_results": {"notes": ["The electrons are so heavy that they may hop rather than move in bands, which the calculation assumes.", "The bands are r²SCAN's, corrected by a fit to HSE06's own levels at 36 k-points. Near the edges the fit misses a point that is left out of it by about 8 meV, on average.", "The bands have a gap of 4.30 eV, against a gap of 3.44 eV in r²SCAN with spin–orbit coupling.", "Within 0.3 eV of their bottom, the conduction bands have minima at the zone-boundary point k = (0, 0, 0.5) (one valley) and at the zone-boundary point k = (0.5, 0.5, 0.5) (one valley, 0.22 eV higher). Here k is in the reciprocal axes of the conventional cell. Valleys with a barrier of under 15 meV between them count as one. Where two bands cross, the interpolation can make the crossing look like a valley.", "The sums count the calculated bands' states within 1.2 eV of the band edges, with BoltzTraP2's limit on the Fermi function's argument (fd._FD_XMAX) set to 60. For the second set, our script finds the mean squared velocity at each energy in bins of 0.005 meV, on up to eight randomly shifted k-meshes.", "BoltzTraP2 interpolated the bands from 429 k-points that symmetry leaves distinct, and misses further points near the edges by about 1 meV. The crystal's lattice planes lie up to 10.6 Å apart, so each k-point near a band edge was put on a line of 12 across the zone, at right angles to those planes. As a check, the sums were repeated with lines of half as many, and with a Fourier series that is smoother from one line to the next, each time with other random shifts. That changes the given tables of Seebeck coefficients and conductivities by 1% or less, with a coefficient's size taken as at least 86 μV/K and at most 500.", "The values without an axis are for grains of all orientations side by side. In so low a symmetry the axes are the conductivity's principal ones, which are found anew at each doping and temperature. It can conduct under 5% as well along the third as it does at best, so the coefficient there is of little use."]}, "run_times": {"this_property": ["r²SCAN single point, 2 runs (46 atoms): 10 s (24 k-points) and 13 s (90 k-points) on 16 vCPUs (AMD EPYC).", "r²SCAN single point with band energies, 2 runs (46 atoms, 24 k-points): 13 s (bands at 44 k-points) and 21 s (bands at 110 k-points) on 16 vCPUs (AMD EPYC).", "r²SCAN+SOC single point with band energies, 5 runs (46 atoms, 24 k-points): from 29 s (bands at 46 k-points) to 2.4 min (bands at 43 k-points) on 16 vCPUs, summing to 5.0 min.", "Gaussian-process model of a hybrid's correction to the bands, 3 runs: 1 to 2 s each on 4 vCPUs (AMD EPYC), summing to 5 s.", "HSE06+SOC single point with band energies, 3 runs (46 atoms, 8 k-points, light settings): from 2.8 min (bands at 12 k-points) to 3.4 min (bands at 9 k-points) on 32 vCPUs (Intel Xeon), summing to 9.1 min.", "r²SCAN+SOC single point with band energies, 4 runs (46 atoms, 24 k-points): from 2.5 min to 3.9 min (both of those: bands at 75 k-points) on 16 vCPUs (Intel Xeon), summing to 13 min.", "BoltzTraP2, band interpolation and Boltzmann transport, 3 runs (46 atoms, 13 bands): from 19 s to 21 s (both of those: 429 irreducible k-points) on 4 vCPUs (AMD EPYC), summing to 59 s.", "BoltzTraP2, band interpolation and search for valleys (46 atoms, 13 bands, 134 irreducible k-points): 4 s on 4 vCPUs (AMD EPYC).", "Together these used 10 vCPU-hours."]}}